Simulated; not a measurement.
{"formula": "NiRu2Ga3", "space_group": "P4/mmm", "property": "Bader charges", "method": {"name": "r²SCAN, with Bader's analysis of the density", "program": "our DFT code", "known_error": "In our tests on over 100 crystals, our DFT code's and VASP's mean charges of an element differed by 0.01 e in the median, and by about 0.3 e at most, in perchlorates, where our DFT code's match a calculation with all the electrons."}, "notes": ["Sites are numbered by element in the order of the structure's list, and are given only where an element's atoms differ by 0.05 e or more.", "A Bader charge is not an oxidation state: in a salt it's usually smaller, and in an alloy it also counts how the atoms share the space.", "Our own script averages the atoms' charges, and gives any maximum of the density on a bond between two like atoms of a non-metal or metalloid to those atoms.", "Electrons between the atoms, as in an electride, count as an atom's unless the density has a maximum there."], "structure": {"cell": {"a": 3.002, "c": 8.669}, "sites": [["Ni", "1a", 0, 0, 0], ["Ru", "2g", 0, 0, 0.3245], ["Ga", "1d", 0.5, 0.5, 0.5], ["Ga", "2h", 0.5, 0.5, 0.1618]], "relaxed_in": "r²SCAN", "starting_structure": "a calculated one from the Alexandria database"}, "values": {"mean_charges_e": {"Ni": -0.27, "Ru": -0.62, "Ga": 0.5}, "charges_of_unlike_sites_e": {"Ga1": 0.57, "Ga2": 0.47}, "mean_basin_volumes_Å3": {"Ni": 12.3, "Ru": 16.1, "Ga": 11.2}}, "ground_state": {"method": "r²SCAN", "program": "our DFT code", "energy_above_hull_meV_per_atom": 44, "magnetic_order": "none"}, "notes_on_the_results": {"notes": ["The remaining notes are on the crystal's structure and ground state.", "The crystal lies 44 meV per atom above another structure of this formula, one built by analogy with a form of LiRu₂Ga₃, in space group Cmmm."]}, "run_times": {"this_property": ["Our DFT code, r²SCAN single point with Bader charges (6 atoms, 1,152 k-points): 21 s on 4 vCPUs (AMD EPYC)."]}}